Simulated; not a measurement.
{"formula": "Tb5O4(SeO3)2Cl3", "space_group": "C2/m", "property": "phonon spectrum", "method": {"name": "harmonic phonons by finite displacements in r²SCAN", "program": "Our DFT code for the forces and phonopy 4.13 for the interpolation, with our own scripts for the force constants and sums", "known_error": "In our tests of r²SCAN on insulators without moments, the highest optical frequency at Γ, without any longitudinal shift, was typically 1.3% from the measured one (91 crystals) and the entropy at 298 K 1.2% (62), with nine in ten within about 6 and 4%, but one soft polar mode was 30% too low."}, "notes": ["The force constants are from frozen waves at 6 distinct wavevectors, on a superlattice that is at least 10 Å across.", "The LO–TO splitting is from Born charges and ε∞ found by perturbation theory in our DFT code with r²SCAN.", "The optical frequencies at Γ are without the shift of the longitudinal modes.", "The sums over the modes are given whether or not the crystal survives to each temperature, and leave out anharmonicity and thermal expansion.", "The sums also lack the part of the 4f electrons that are held in the core.", "An instability between the calculated wavevectors could be missed, as could a weak one to a uniform strain.", "The Debye temperature is that of a Debye spectrum with the same mean frequency, and can lie far from the usual one, which rests on the sound waves.", "The dispersion's lines are in the reciprocal axes of the conventional cell, and run from Γ up to the wave that doubles the primitive cell. A point with * is interpolated, which is least sure for the lowest branches, and can make a real mode imaginary. At ζ = 0 the longitudinal modes have their shift for that direction.", "Wavevectors q are in the reciprocal axes of the conventional cell.", "Our tests of these vibrations against measurement had no crystal with a partly filled 4f shell in the core.", "The remaining notes are on the crystal's structure and ground state.", "Tb is calculated as trivalent, with its 4f electrons held in the core, so their moment and levels are left out. Its PAW file is pslibrary's, regenerated with an added f projector that was set by agreement with VASP.", "Tb's filled 4f level can really lie above the anions' bands, and narrow the gap greatly.", "The gap in r²SCAN is usually too narrow, unless a real 4f level lies inside it."], "caution": "Some of these results are doubtful; see the notes after them.", "values": {"has_imaginary_modes": null, "highest_frequency_cm-1": 945, "optical_frequencies_at_gamma_cm-1": [47, 53, 76, 80, 88, 99, 103, 108, 108, 117, 123, 127, 133, 137, 138, 142, 151, 154, 155, 162, 171, 181, 186, 199, 199, 199, 207, 220, 224, 226, 237, 258, 266, 318, 338, 344, 345, 368, 380, 402, 416, 416, 418, 428, 455, 470, 494, 518, 560, 579, 586, 622, 625, 701, 715, 906, 908], "highest_longitudinal_frequency_at_gamma_cm-1": 945, "frequencies_at_zone_boundary_cm-1": {"q = (1, 0, 1/2)": [9, 36, 67, 68, 71, 79, 80, 89, 89, 95, 107, 118, 120, 126, 126, 128, 131, 131, 132, 143, 164, 168, 174, 179, 181, 187, 206, 207, 207, 213, 218, 225, 229, 240, 244, 270, 311, 324, 365, 368, 380, 392, 396, 405, 426, 426, 436, 449, 476, 485, 545, 551, 559, 608, 624, 624, 729, 747, 922, 934], "q = (0, 0, 1/2)": [17, 19, 42, 50, 52, 67, 86, 88, 95, 102, 103, 105, 119, 124, 131, 132, 135, 137, 141, 154, 154, 156, 163, 164, 186, 193, 199, 202, 211, 215, 223, 225, 231, 243, 259, 266, 318, 338, 344, 345, 368, 380, 402, 416, 417, 422, 428, 455, 491, 494, 560, 565, 579, 594, 623, 625, 711, 717, 908, 908], "q = (1, 0, 0)": [20, 28, 58, 71, 73, 76, 82, 88, 91, 105, 111, 112, 116, 119, 126, 127, 127, 130, 135, 142, 164, 169, 178, 179, 182, 192, 203, 208, 208, 210, 213, 224, 226, 244, 247, 271, 311, 324, 365, 368, 377, 392, 398, 405, 426, 428, 440, 449, 472, 481, 544, 551, 560, 608, 624, 625, 735, 742, 918, 940], "q = (1/2, 1/2, 1/2)": [51, 61, 62, 77, 83, 86, 87, 93, 99, 105, 108, 112, 114, 122, 126, 127, 137, 143, 148, 156, 167, 169, 174, 176, 183, 195, 197, 199, 199, 205, 209, 215, 221, 226, 280, 314, 337, 364, 378, 383, 396, 396, 402, 424, 434, 434, 462, 476, 480, 482, 495, 524, 542, 560, 680, 681, 703, 703, 909, 911], "q = (1/2, 1/2, 0)": [53, 57, 60, 74, 86, 89, 91, 93, 95, 101, 107, 114, 119, 124, 126, 127, 136, 144, 150, 152, 166, 171, 171, 174, 183, 193, 195, 200, 204, 204, 205, 218, 221, 225, 280, 313, 337, 364, 377, 385, 396, 396, 402, 423, 433, 433, 461, 475, 481, 484, 496, 524, 541, 561, 680, 680, 701, 708, 909, 911]}, "dispersion_cm-1": {"(ζ, 0, 0)": {"ζ = 0": [0, 0, 0, 47, 53, 76, 85, 88, 99, 103, 108, 113, 117, 123, 127, 133, 137, 142, 143, 152, 154, 155, 162, 171, 182, 186, 199, 199, 199, 208, 220, 226, 229, 250, 258, 266, 318, 338, 344, 368, 380, 402, 416, 416, 417, 428, 447, 455, 475, 494, 521, 560, 579, 588, 622, 625, 715, 728, 908, 945], "ζ = 1/2*": [29, 29, 37, 49, 62, 82, 89, 92, 94, 98, 109, 113, 118, 118, 126, 129, 130, 130, 143, 148, 154, 164, 174, 174, 184, 196, 197, 205, 206, 206, 217, 221, 229, 248, 249, 270, 314, 328, 357, 375, 377, 391, 404, 419, 421, 424, 446, 453, 469, 488, 533, 559, 563, 602, 623, 625, 727, 734, 913, 942], "ζ = 1": [20, 28, 58, 71, 73, 76, 82, 88, 91, 105, 111, 112, 116, 119, 126, 127, 127, 130, 135, 142, 164, 169, 178, 179, 182, 192, 203, 208, 208, 210, 213, 224, 226, 244, 247, 271, 311, 324, 365, 368, 377, 392, 398, 405, 426, 428, 440, 449, 472, 481, 544, 551, 560, 608, 624, 625, 735, 742, 918, 940]}, "(0, ζ, 0)": {"ζ = 0": [0, 0, 0, 53, 76, 80, 81, 88, 99, 108, 108, 108, 119, 123, 127, 133, 137, 138, 142, 151, 155, 157, 162, 171, 181, 188, 199, 199, 199, 207, 220, 224, 226, 237, 260, 266, 322, 344, 345, 361, 380, 402, 416, 416, 418, 426, 448, 455, 470, 494, 518, 560, 579, 586, 625, 688, 701, 715, 906, 908], "ζ = 1/2*": [52, 65, 73, 77, 80, 84, 85, 93, 103, 103, 107, 113, 116, 116, 119, 131, 133, 145, 148, 159, 165, 165, 171, 182, 184, 195, 196, 200, 205, 207, 211, 216, 217, 221, 281, 311, 336, 364, 377, 384, 396, 400, 406, 418, 430, 431, 465, 476, 481, 483, 492, 531, 540, 558, 678, 683, 696, 713, 909, 910], "ζ = 1": [20, 28, 58, 71, 73, 76, 82, 88, 91, 105, 111, 112, 116, 119, 126, 127, 127, 130, 135, 142, 164, 169, 178, 179, 182, 192, 203, 208, 208, 210, 213, 224, 226, 244, 247, 271, 311, 324, 365, 368, 377, 392, 398, 405, 426, 428, 440, 449, 472, 481, 544, 551, 560, 608, 624, 625, 735, 742, 918, 940]}, "(0, 0, ζ)": {"ζ = 0": [0, 0, 0, 47, 53, 76, 81, 88, 99, 103, 108, 108, 117, 123, 130, 133, 137, 138, 142, 153, 154, 155, 162, 171, 186, 198, 199, 199, 206, 215, 220, 225, 226, 248, 258, 266, 318, 338, 344, 345, 368, 380, 402, 416, 416, 422, 428, 455, 491, 494, 560, 564, 579, 594, 622, 625, 713, 715, 908, 908], "ζ = 1/4*": [12, 13, 33, 45, 52, 71, 84, 88, 96, 103, 105, 107, 118, 122, 131, 133, 136, 137, 141, 154, 154, 155, 163, 168, 186, 193, 199, 202, 208, 218, 221, 224, 228, 246, 258, 266, 318, 338, 344, 345, 368, 380, 402, 416, 416, 422, 428, 455, 491, 494, 560, 565, 579, 594, 622, 625, 712, 716, 908, 908], "ζ = 1/2": [17, 19, 42, 50, 52, 67, 86, 88, 95, 102, 103, 105, 119, 124, 131, 132, 135, 137, 141, 154, 154, 156, 163, 164, 186, 193, 199, 202, 211, 215, 223, 225, 231, 243, 259, 266, 318, 338, 344, 345, 368, 380, 402, 416, 417, 422, 428, 455, 491, 494, 560, 565, 579, 594, 623, 625, 711, 717, 908, 908]}}, "density_of_states": {"bin_width_cm-1": 50, "percent_of_modes": [3, 12, 17, 13, 12, 3, 3, 8, 7, 6, 3, 3, 2, 2, 3, 0, 0, 0, 3]}, "mean_frequency_cm-1": 298, "mean_frequency_by_element_cm-1": {"Tb": 136, "Se": 265, "Cl": 148, "O": 430}, "debye_temperature_of_the_mean_frequency_K": 571, "widest_gap_cm-1": 159, "branch_groups": [{"branches": 54, "range_cm-1": [0, 608], "kinetic_energy_percent": {"O": 46, "Tb": 28, "Cl": 17}}, {"branches": 4, "range_cm-1": [622, 747], "kinetic_energy_percent": {"O": 86, "Se": 13}}, {"branches": 2, "range_cm-1": [906, 945], "kinetic_energy_percent": {"O": 90}}], "zero_point_energy_meV_per_atom": 55.3, "vibrational_free_energy_meV_per_atom": {"50 K": 55, "100 K": 52, "200 K": 38, "298 K": 16, "600 K": -90, "1000 K": -287}, "vibrational_entropy_J_per_K_mol_atoms": {"50 K": 2.6, "100 K": 8.1, "200 K": 17.9, "298 K": 25.5, "600 K": 41.0, "1000 K": 53.2}, "isochoric_heat_capacity_J_per_K_mol_atoms": {"50 K": 5.1, "100 K": 10.9, "200 K": 17.3, "298 K": 20.4, "600 K": 23.5, "1000 K": 24.4}, "isochoric_specific_heat_at_298_K_J_per_g_K": 0.334, "mean_on_site_force_constant_N_per_m": {"Tb": 220, "Se": 532, "Cl": 54, "O": 214}, "rms_displacement_along_one_axis_at_298_K_Å": null, "rms_displacement_along_one_axis_at_0_K_Å": null, "rms_displacement_by_axis_at_298_K_Å": null}, "structure": {"cell": {"a": 12.186, "b": 5.455, "c": 9.811, "beta": 90.62}, "sites": [["Tb", "2a", 0, 0, 0], ["Tb", "4i", 0.2876, 0, 0.8961], ["Tb", "4i", 0.4012, 0, 0.235], ["Se", "4i", 0.0923, 0, 0.3159], ["Cl", "2d", 0, 0.5, 0.5], ["Cl", "4i", 0.1641, 0, 0.6497], ["O", "4i", 0.2257, 0, 0.2843], ["O", "8j", 0.0563, 0.2375, 0.2048], ["O", "8j", 0.1441, 0.2543, 0.9408]], "relaxed_in": "r²SCAN", "starting_structure": "a calculated one from the Materials Project"}, "ground_state": {"method": "r²SCAN", "program": "our DFT code", "energy_above_hull_meV_per_atom": 1, "magnetic_order_without_4f_moments": "none"}, "notes_on_the_results": {"notes": ["The mode of 9 cm⁻¹ at q = (1, 0, 1/2) is within the calculation's noise of zero, and so might be imaginary.", "The zone's boundary is listed only where a wave doubles the cell. The softest mode there has 35% of its kinetic energy on Cl, 32% on O and 26% on Tb, and moves the atoms mostly along b. O moves furthest.", "A mode at Γ or on the zone's boundary is too soft, beside the calculation's noise, to be sure of its frequency or that it's real, so the displacements are unsettled and may be far off, and the sums at 50 to 200 K are less sure than the rest."]}, "run_times": {"this_property": ["Our DFT code, r²SCAN single point (20 atoms, 48 k-points): 23 s on 4 vCPUs (AMD EPYC).", "Our DFT code, r²SCAN single point, 159 runs: from 8 s (20 atoms, 48 k-points) to 31 s (40 atoms, 24 k-points) on 16 vCPUs (AMD EPYC), summing to 56 min.", "Our DFT code, r²SCAN DFPT permittivity and Born charges with their ground state (20 atoms, 30 k-points): 1.8 min on 16 vCPUs (AMD EPYC).", "phonopy, phonon spectrum and thermal properties from given force constants (20 atoms): 8 s on 4 vCPUs (AMD EPYC).", "phonopy, phonon density of states from given force constants (20 atoms): 4 s on 4 vCPUs (AMD EPYC).", "phonopy, phonon dispersion from given force constants (20 atoms): 1 s on 4 vCPUs (AMD EPYC).", "Together these used 16 vCPU-hours."]}}